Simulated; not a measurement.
{"formula": "LaPd8Pt4", "space_group": "I4/mmm", "property": "Bader charges", "method": {"name": "r²SCAN, with Bader's analysis of the density", "program": "our DFT code", "known_error": "In our tests on over 100 crystals, our DFT code's and VASP's mean charges of an element differed by 0.01 e in the median, and by about 0.3 e at most, in perchlorates, where our DFT code's match a calculation with all the electrons."}, "notes": ["Sites are numbered by element in the order of the structure's list, and are given only where an element's atoms differ by 0.05 e or more.", "A Bader charge is not an oxidation state: in a salt it's usually smaller, and in an alloy it also counts how the atoms share the space.", "Our own script averages the atoms' charges, and gives any maximum of the density on a bond between two like atoms of a non-metal or metalloid to those atoms.", "Electrons between the atoms, as in an electride, count as an atom's unless the density has a maximum there.", "The values leave out spin–orbit coupling."], "values": {"mean_charges_e": {"La": 1.77, "Pd": -0.06, "Pt": -0.33}, "charges_of_unlike_sites_e": {"Pd1": -0.01, "Pd2": -0.1}, "mean_basin_volumes_Å3": {"La": 19.9, "Pd": 16.2, "Pt": 17.1}}, "structure": {"cell": {"a": 9.085, "c": 5.285}, "sites": [["La", "2a", 0, 0, 0], ["Pd", "8i", 0.3479, 0, 0], ["Pd", "8j", 0.2787, 0.5, 0], ["Pt", "8f", 0.25, 0.25, 0.25]], "relaxed_in": "r²SCAN", "starting_structure": "a calculated one from the Alexandria database"}, "ground_state": {"method": "r²SCAN", "program": "our DFT code", "energy_above_hull_meV_per_atom": 35, "magnetic_order": "none"}, "run_times": {"this_property": ["Our DFT code, r²SCAN single point with Bader charges (13 atoms, 384 k-points): 75 s on 4 vCPUs (Intel Xeon)."]}}